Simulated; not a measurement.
{"formula": "CaZn(CO3)2", "space_group": "R-3", "property": "Seebeck coefficient against doping and temperature", "of": {"carriers": "holes"}, "method": {"name": "Boltzmann equation at a constant relaxation time, on HSE06's bands with spin–orbit coupling, as our own script fitted them to its levels and r²SCAN's", "program": "The DFT code and BoltzTraP2 26.3.1"}, "notes": ["BoltzTraP2 interpolated the bands from 337 k-points that symmetry leaves distinct, and misses further points near the edges by about 1 meV.", "Each mass is that of one parabolic band with as many holes and the same conductivity or Seebeck coefficient.", "The values without an axis are for grains of all orientations side by side.", "While one sign of carrier conducts, the coefficient depends on how the relaxation time changes with energy, and not on its length. The second set of values has scattering in proportion to the density of states, which in doped crystals missed measurements by more, nearly always falling short, and sometimes had the wrong sign.", "Doping only moves the Fermi level in the static crystal's bands, which is crude at 10²¹ per cm³. Phonon drag and polarons are left out, and whether the crystal can be so doped or so heated isn't calculated.", "The remaining notes are on the crystal's structure and ground state.", "The gap in r²SCAN is typically 20 to 30% too narrow, by our tests."], "caution": "Some of these results are doubtful; see the notes after them.", "values": {"net_doping_per_cm3": [1e+18, 1e+19, 1e+20, 1e+21], "seebeck_coefficient_microvolt_per_K": {"300 K": [743, 545, 348, 163], "600 K": [819, 621, 423, 228], "900 K": [858, 659, 461, 264]}, "seebeck_coefficient_with_scattering_by_density_of_states_microvolt_per_K": {"300 K": [683, 485, 289, 113], "600 K": [787, 589, 391, 204], "900 K": [846, 648, 450, 257]}, "seebeck_coefficient_by_axis_microvolt_per_K": {"a": {"300 K": [745, 547, 350, 165], "600 K": [824, 626, 428, 233], "900 K": [863, 665, 466, 270]}, "c": {"300 K": [729, 531, 334, 145], "600 K": [781, 582, 384, 183], "900 K": [804, 606, 407, 206]}}, "conductivity_over_relaxation_time_1e18_per_ohm_m_s": {"300 K": [0.01, 0.1, 1.0, 9.5], "600 K": [0.008, 0.08, 0.8, 7.6], "900 K": [0.0069, 0.069, 0.68, 6.6]}, "conductivity_over_relaxation_time_by_axis_1e18_per_ohm_m_s": {"a": {"300 K": [0.013, 0.13, 1.3, 12], "600 K": [0.011, 0.11, 1.1, 10], "900 K": [0.0093, 0.093, 0.93, 9.1]}, "c": {"300 K": [0.0044, 0.044, 0.43, 3.9], "600 K": [0.0028, 0.028, 0.28, 2.5], "900 K": [0.0019, 0.019, 0.19, 1.7]}}, "fermi_level_below_the_valence_band_top_eV": {"300 K": [-0.16, -0.1, -0.04, 0.03], "600 K": [-0.38, -0.26, -0.14, -0.01], "900 K": [-0.62, -0.44, -0.26, -0.07]}, "conductivity_mass_in_electron_masses": {"300 K": [2.8, 2.8, 2.8, 3.0], "600 K": [3.5, 3.5, 3.5, 3.7], "900 K": [4.1, 4.1, 4.1, 4.3]}, "seebeck_mass_in_electron_masses": {"300 K": [6.9, 6.9, 6.9, 6.9], "600 K": [6.2, 6.2, 6.2, 6.1], "900 K": [5.6, 5.6, 5.6, 5.5]}, "highest_power_factor_over_relaxation_time_1e10_W_per_m_K2_s": {"300 K": 25, "600 K": 39, "900 K": 46}, "doping_at_that_power_factor_per_cm3": {"300 K": 1e+21, "600 K": 1e+21, "900 K": 1e+21}, "seebeck_coefficient_at_that_power_factor_microvolt_per_K": {"300 K": 163, "600 K": 228, "900 K": 264}, "gap_of_these_bands_eV": 6.18}, "structure": {"cell": {"a": 4.812, "c": 16.017}, "sites": [["Ca", "3a", 0, 0, 0], ["Zn", "3b", 0, 0, 0.5], ["C", "6c", 0, 0, 0.2423], ["O", "18f", 0.0275, 0.2799, 0.2436]], "relaxed_in": "r²SCAN", "starting_structure": "a calculated one from the Materials Project"}, "ground_state": {"method": "r²SCAN", "program": "dft", "energy_above_hull_meV_per_atom": 1, "magnetic_order": "none"}, "notes_on_the_results": {"notes": ["The bands are r²SCAN's, corrected by a fit to HSE06's own levels at 53 k-points. Near the edges the fit misses a point that is left out of it by about 2 meV, on average.", "The bands have a gap of 6.18 eV, against a gap of 4.80 eV in r²SCAN with spin–orbit coupling.", "Within 0.3 eV of their top, the valence bands have maxima at the zone-boundary point k = (0.5, 0, 0.5) (3 valleys). Here k is in the reciprocal axes of the conventional cell. Valleys with a barrier of under 15 meV between them count as one.", "The highest power factor is sought among the dopings of 10¹⁷ to 10²¹ per cm³ that give the coefficient the carriers' own sign, and leave the Fermi level within 0.5 eV of the gap. At 300, 600 and 900 K it is still rising at one of those limits."], "on_the_method": {"known_error": "In our only tests with gaps over 1 eV in r²SCAN, on three oxides and TiCoSb, whose gaps reach 2.2 eV, it fell short of all 14 measured coefficients, typically by a third."}}, "run_times": {"this_property": ["r²SCAN+SOC single point with band energies, 4 runs (10 atoms, 98 k-points): from 6 s (bands at 14 k-points) to 21 s (bands at 151 k-points) on 16 vCPUs (AMD EPYC), summing to 57 s.", "r²SCAN+SOC single point with band energies (10 atoms, 98 k-points, bands at 4 k-points): 12 s on 4 vCPUs (AMD EPYC).", "Gaussian-process model of a hybrid's correction to the bands, 3 runs: 1 to 2 s each on 4 vCPUs (AMD EPYC), summing to 5 s.", "HSE06+SOC single point with band energies, 2 runs (10 atoms, 4×4×4 k-mesh, light settings): 43 s (bands at 17 k-points) and 51 s (bands at 22 k-points) on 16 vCPUs (AMD EPYC).", "BoltzTraP2, band interpolation and Boltzmann transport (10 atoms, 7 bands, 337 irreducible k-points): 8 s on 4 vCPUs (AMD EPYC).", "BoltzTraP2, band interpolation and search for valleys (10 atoms, 7 bands, 337 irreducible k-points): 3 s on 4 vCPUs (AMD EPYC).", "Together these used 42 vCPU-minutes."]}}